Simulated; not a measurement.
{"film": "Rh", "face": "Rh(100)", "precursor": "[RhCl(PF3)2]2", "co_reactants": ["SiH4"], "about": "A calculated cycle of thermal atomic layer deposition (ALD), in growth on one face of the film itself, so it says nothing of nucleation on another material. Its values are calculated, and use a measurement only where they say so. The precursor and the process may never have been tried, and volatility wasn't calculated. * marks an adsorbed species, (g) a gas and (s) a solid. Formulas show which atoms are joined, and no multiple bonds.", "caveat": "In rev-vdW-DF2's tests of this slab with Cl, CO and an adatom, a finer k-mesh than the energies' moved an energy of adsorption by up to 0.01 eV (0.6%), a wider cell (where the site was the same) by 0.007 eV (0.4%), and more held layers by 0.02 eV (1.1%), where the percentages are of those energies' mean size.", "series": ["Thermal ALD on Rh(100) with SiH4, in which the metal's precursor changes", "Thermal ALD on Rh(100) from [RhCl(PF3)2]2, in which the co-reactant changes", "Thermal ALD from [RhCl(PF3)2]2 and SiH4, in which the film or its face changes"], "conditions": "[RhCl(PF3)2]2 at 10 Pa for 2 s, then SiH4 at 100 Pa for 10 s, each followed by 5 s in vacuum. Single RhCl(PF3)2 units are in equilibrium with larger molecules, which are taken to land as such units with no barrier.", "method": {"slab": "The slab was cut from the crystal at rev-vdW-DF2's lattice (a = 3.811 Å), and is 7.6 Å thick, with its lowest 60% of atoms held. In rev-vdW-DF2 its surface energy is 14% above that of the lowest face that was tried, (111).", "dft": "Plane-wave PAW DFT in our DFT code. Each adsorbed fragment and each step was calculated alone on a slab about 11 to 14 Å wide. Learned potentials proposed poses and paths, and rev-vdW-DF2 gave the structures and the adsorbates' harmonic vibrations. r²SCAN+rVV10, optB88-vdW and RPBE are single points on those. optB88-vdW is close kin to rev-vdW-DF2, so their agreement shows little. RPBE has no dispersion, and can leave a molecule unbound on those structures, which acts as a false barrier to its landing, so its kinetics means little for bulky precursors.", "network": "The steps were listed by rule: the loss of each ligand, the scissions of small fragments, chosen transfers of H and of ligands, and the ways to volatile products. A step outside that list may be faster. A metal complex or silane that any of our cycles doses is taken only in the pose in which it lands, even where a step makes it on the face. Some have a form that is lower by 0.2 to about 2 eV, so such a step can be far too slow.", "rates": "Harmonic transition-state theory, on the adsorbates' own modes less a saddle's lowest, with those under 50 cm⁻¹ raised to that, and ideal gases with their full entropy. There's no tunnelling, and equivalent paths count once. Diffusion and a molecule's landing in its adsorbed state are assumed to have no barrier. An atom joins or leaves a solid, with no barrier, as a bare adatom. On a flat face a lone one usually lies well above the solid, so the last ligand may leave more easily at a real step or island. A metal atom can also do so with one of the face's O, as at a kink, and in a further run with one halogen. Either can give etching, which may or may not be real. Where DFT's layers of a compound film's own elements, or of Al or Zn, gather into islands, atoms also pass straight between those and the solids, which can speed etching as well as growth, though a step's values are a lone adatom's. Other atoms first have to leave theirs.", "simulation": "Our own mean-field rate equations, with 15 sites a nm² and nothing fitted to measurements, ran from the clean face for up to 100 cycles. Residues can go on building up for thousands, so even a growth that isn't marked as still changing may later fall, or stop. By-products never return, one with a metal, Si or B but no C or H leaves no faster than its vapour pressure in that functional allows (where it isn't also a reactant, and the calculated solids and 100 Pa of O2 can make it up; RPBE's is often many powers of ten above the others', and can give false etching), and the face keeps its structure. In a cycle, residues stay on top and block the face, and a solid that their chemical potentials favour is only noted. The precursor was also run by itself, on the steps that all its cycles on this face share, and once more with its metal's carbides, nitrides, oxides and phosphides free to grow and one atomic layer of the film within reach. Any carbon of its own can also become graphite, with no barrier, in a third such run, and in no other. In those three its own O, and its N except on a nitride, are crowded as its other fragments are. No other solid has a surface of its own, so the model can miss the growth of an oxide that ends a real window. The cycles ended sooner only where they repeated exactly, or were very slow to integrate. Any others are marked as still changing if their deposit varied by over 5% plus 0.005 atoms a nm² in the last 30, unless they swing. A swing's mean can depend on the time steps. Si or B that nothing takes up stays adsorbed, so its dose limits itself by assumption. Bare foreign adatoms that are under 1e-20 a site name no solid, unless the face also holds islands of them, or bare carbon chains. A gas whose solids weren't calculated is assumed to have another halide's vapour pressure: RhCl3 takes RhI3's. In rev-vdW-DF2 at 300 °C, 37 pairs of one metal's like chlorides, bromides and iodides, of which at least one was under 100 Pa, differed by a mean 0.8 powers of ten (6% of the free energy of vaporisation), and Mo's and Rh's fluorides by up to 4.", "crowding": "A fragment's binding weakens as in DFT's layers of it, or of one with the same two or more atoms other than H, and steeply beyond the densest, which a small cell can make too sharp for a large ligand. Any other, and NH3, is raised by the layer's spreading pressure times its van der Waals footprint, and if it's volatile by at most its binding. Any attraction in DFT's layers is left out, unless single atoms gather into islands. A gas with a calculated vapour pressure counts as volatile above 1e-4 Pa, a sharp switch that can itself start or stop the growth. Only this cycle's own layers lend their curves, so another cycle on this face may crowd the same fragment differently. A molecule that may lie on top of the layer takes almost no room, so one that evaporates slowly can pile up past a layer. A metal complex's saddle is raised as its reactants are, and any other by the mean of its two sides. There are no hydrogen bonds between unlike species, so NH3 and H2O are hindered too much. In 5678 of our rev-vdW-DF2 calculations of a fragment or a saddle in a layer of another, made after this rule was chosen, the mean rise was 0.52 eV, and 0.80 eV by this rule, whose mean error was 0.50 eV (77% of the rises' mean size). 40% of those layers were of O, CO, Cl or F, and 75% on pure metals. A full layer can jam, since a step's products need their whole size in it, which can give a false lack of growth. Growth can be very sensitive to those sizes: making one residue 7% smaller cut one cycle's a hundredfold, and giving fragments that differ only in H their own sizes, in place of one, moved some onsets by over 200 K, in several functionals alike. The model also assumes that H crowds only H, that bare metal atoms crowd only each other, that a co-reactant's own O, N, halogen, Si, B, Al or Zn species crowd only each other (but for O beside a halide or oxide precursor), and that all the rest crowd each other. In DFT's layers those groups do crowd each other. The assumption stands in for a real layer's defects and for reactions on top of it, so the groups' amounts can add up to more than a real face holds. One further run has a single group."}, "checks_against_measurements": ["This model missed our pass mark against published processes (70% of each outcome right, and temperatures within 50 K, better than guessing their median and 75% in order). So did an earlier version, whose cases guided its changes. It ran at its own doses, on flat faces, and is fitted to no case, but wasn't built blind to any. Growth counted, self-limited or not, at any temperature that the paper tried, unless one foreign solid stayed favoured. The figures are rev-vdW-DF2's. Its new cases are too few for a pass. Of 6 processes that grew the metal, it grew it in 3, but all of those are just old cases with one more dose. In 6 that grew an oxide or a nitride, it grew no metal, but nothing else either. For 7 precursors, its temperatures of decomposition were a mean 219 K from the published ones (42% of the absolute temperature; +162 K with its sign), or 120 K (23%; +40 K) if their carbon can become graphite, against 85 K for guessing their median. Many of the published ones are only upper bounds, and one is disputed. On the old cases, which are no test of the changes, it grew the metal in 19 of the 24 that did (RPBE in 4, and rev-vdW-DF2 in 2 if every adsorbate crowds every other), and wrongly in 3 of the 11 that didn't. It was off by 78 K (16%; +58 K) in 18 lowest reported temperatures of growth, against 47 K for guessing, and by 267 K (50%; +255 K) in 8 of decomposition, or 126 K (24%; +37 K) with graphite, against 86 K. Temperatures outside 50 to 650 °C count as those ends, and without graphite 9 of the 15 precursors didn't decompose below 650 °C. Most of the processes that grew the metal burn the ligands of Ru, Rh or Ir, and none confirms the model's growth from a chloride, or of a silicide or an aluminide.", "The model also missed our pass mark on published processes for Co, Cu, Ni, Pt, W and four nitrides, with no silicide or aluminide among them. They were listed beforehand, but the model was then changed after runs on closely related cycles, and a few weren't calculated. In rev-vdW-DF2 it grew the metal in 13 of 15 that did (7 if every adsorbate crowds every other, and 4 in RPBE), though two of those were only a Cu precursor's own decomposition. The count stayed at 13 until more of nitrogen's steps were added, which made it 14, but that came after these results had been seen, so the gain is no test. It grew the metal in just 2 of 12 more that had been set aside as poorer tests. It grew a conducting nitride in 2 of 10 that did, and only from 450 °C. Of 28 that gave an oxide, another nitride or nothing, it wrongly grew the conductor in 11 (4 with that crowding), and nothing in 14. With O₂ or O₃ as the only co-reactant, all 12 processes of Co, Cu, Ni and W really gave oxides, but it gave the metal in 7. It was off by a mean 122 K (23% of the absolute temperature; +89 K with its sign) in 11 lowest reported temperatures of growth, most of all on the nitrides, against 79 K for guessing their median. In 11 temperatures of decomposition, many only bounds and none on Cu or Ni, it was off by 264 K (51%; +264 K), or 135 K (26%; +84 K) with graphite, against 66 K. Those figures count as 650 °C the 2 that didn't grow below that, and the 7 that didn't decompose (1 with graphite).", "Against the tabulated enthalpies of 26 whole reactions of 12 precursors (halides, carbonyls and RuO₄), for each molecule of precursor, the mean absolute error was 1.57 eV (47% of the mean size) in rev-vdW-DF2, 1.59 (47%) in r²SCAN+rVV10, 1.94 (57%) in optB88-vdW and 1.76 (52%) in RPBE. Every one was too far uphill in every method, so the methods' spread doesn't show this error. VASP repeated three of them in all but RPBE, and was a further 0.05 to 0.36 eV uphill (2% to 13% of the error). In rev-vdW-DF2, 93 differences between them of over 0.3 eV (5.1 on average) were 15% off, and 95% had the right sign. So rev-vdW-DF2 missed our pass mark (0.5 eV and 15%). For 3 that burn two precursors' ligands, the mean absolute error was 5.53 eV (8.9% of the mean size) in rev-vdW-DF2, 4.46 (7.1%) in r²SCAN+rVV10, 5.67 (9.1%) in optB88-vdW and 4.88 (7.8%) in RPBE. So rev-vdW-DF2 missed our pass mark (the same).", "Against 15 barriers of small molecules on Ru, Rh, Ir and NiAl, derived from measurements (three are those of functionals that match molecular beams, one of them RPBE), the mean absolute error was 0.41 eV (46% of the mean size) in rev-vdW-DF2, 0.50 (55%) in r²SCAN+rVV10, 0.35 (39%) in optB88-vdW and 0.16 (18%) in RPBE. On average rev-vdW-DF2 put the 7 from the gas 0.56 eV (77%) too low, the 5 splittings on the surface 0.29 eV (31%) too low and the 3 recombinations 0.28 eV (22%) too high. In rev-vdW-DF2, 29 differences between them of over 0.2 eV (0.87 on average) were 58% off, and 86% had the right sign. So rev-vdW-DF2 missed our pass mark (0.2 eV and 25%, with differences under 50% off and 85% right in sign). RPBE met it. Trends between faces are barely tested. No measured case had a halogen, a precursor or a large ligand, or was on Mo or a silicide.", "Against 9 binding energies of H, O and small molecules on Ru, Rh and Ir, derived from measurements, the mean absolute error was 0.33 eV (29% of the mean size) in rev-vdW-DF2, 0.49 (43%) in r²SCAN+rVV10, 0.33 (29%) in optB88-vdW and 0.29 (25%) in RPBE. In rev-vdW-DF2, all of them were too strong. RPBE's error is mostly that of NH₃ and two alkanes, which it binds too weakly or not at all. In rev-vdW-DF2, 7 differences between them of over 0.2 eV (0.61 on average) were 25% off, and 100% had the right sign. So rev-vdW-DF2 missed our pass mark (0.2 eV and 25%, with differences under 50% off and 85% right in sign). Trends between faces are barely tested. No measured case had a halogen, a precursor or a large ligand, or was on Mo or a compound."], "this_network": {"fragments": 48, "steps": {"with a saddle": 33, "with no saddle on their lowest proposed path": 6, "with an estimated top": 4, "dropped, since a fragment of theirs falls apart by itself": 20}, "layers": 9}, "how_steps_are_given": "Each functional's list is the reaction energy and the barrier (electronic, in eV), and log10 of the rate constant per second at 200, 300 and 400 °C. All are for the bare face, and count from reactants that lie apart, so crowding changes them. A rate is the constant times each reactant's coverage, and a landing's is for one site at its dose's pressure. The bonds and the prefactor are rev-vdW-DF2's, and the prefactor goes with the electronic barrier at 300 °C. The lists of fastest steps rank only scissions, chosen transfers and desorption, and not additions or most other reverse steps, which may be faster.", "cycle": {"simulation": "rev-vdW-DF2's at 300 °C", "outcome": "self-limited growth, with solid Rh2Si favoured", "its last cycle's balance for each Rh atom, to two figures, without traces but with side reactions, which an endless supply of gas can make huge": "0.45 [RhCl(PF3)2]2(g) + 0.1 RhCl(PF3)2(g) + 0.47 SiH4(g) → Rh(s) + 0.092 SiHCl3(g) + 2 PF3(g) + 0.34 SiCl2(g) + 0.83 H2(g)", "doubt": "For its gases to leave at 300 °C, the model's crowding has to weaken their binding: SiCl2's by at least 1.5 eV. On a real face they may stay, or react in another way.", "route": "One closed route along that cycle's net flows, for one unit of Rh. Others run beside it, so its net reaction needn't be the balance.", "net": {"reaction": "1/2 [RhCl(PF3)2]2(g) + 1/2 SiH4(g) → Rh(s) + 2 PF3(g) + 1/2 SiCl2(g) + H2(g)", "electronic energy, and free energy at 200, 300 and 400 °C with each gas at 1 bar, in eV": {"rev-vdW-DF2": [0.95, -1.08, -1.46, -1.84], "r²SCAN+rVV10": [1.67, -0.36, -0.75, -1.12], "optB88-vdW": [1.0, -1.03, -1.41, -1.78], "RPBE": [0.87, -1.17, -1.55, -1.92]}, "agreement": "The functionals agree on the sign at 300 °C, where they differ by up to 0.80 eV, or 62% of its mean size.", "by_other_methods": {"about": "Enthalpy at 298 K, partly from measurement. The gases and the solid's free atoms are in each method, in Gaussians, with rev-vdW-DF2's vibrations. The atoms condense by their elements' measured enthalpies of sublimation (CRC Handbook, 2000), and a compound forms from its elements in rev-vdW-DF2. It has no spin–orbit coupling, whose lowering of a heavy atom would put deposition further downhill. No rate or simulation uses it. Against the tabulated enthalpies of 12 reductions of gaseous halides and oxides by H₂, the mean absolute error was 0.46 eV (20% of the mean size) in ωB97M-V, 0.55 (23%) in ωB97M(2) and 0.35 (15%) in CCSD(T). So ωB97M-V missed our pass mark (0.5 eV and 15%). On the 26 reactions by which the slabs' methods were checked, the mean absolute error was 0.72 eV (21% of the mean size) in ωB97M-V, 0.85 (25%) in ωB97M(2) and 0.32 (9.4%) in CCSD(T). On the 3 that burn ligands, the mean absolute error was 1.68 eV (2.7% of the mean size) in ωB97M-V, 1.68 (2.7%) in ωB97M(2) and 0.32 (2.1%) in CCSD(T) (on the 1 that gave a value). No scored case had Rh or Ir.", "enthalpy_at_25_°C_eV": {"ωB97M-V": 0.56, "ωB97M(2)": 1.16}}}, "doses": [{"dose": "[RhCl(PF3)2]2", "sum": "1/2 [RhCl(PF3)2]2(g) + 1/2 Si* → Rh(s) + 2 PF3(g) + 1/2 SiCl2(g)", "steps": [{"step": "[RhCl(PF3)2]2(g) → 2 RhCl(PF3)2*", "times": "1/2", "rev-vdW-DF2": [-5.56, 0.0, 3.5, 3.5, 3.4], "r²SCAN+rVV10": [-6.58, 0.0, 3.5, 3.5, 3.4], "optB88-vdW": [-5.61, 0.0, 3.5, 3.5, 3.4], "RPBE": [-2.56, 0.0, 3.5, 2.3, 0.3]}, {"step": "RhCl(PF3)2* → RhCl(PF3)* + PF3*", "rev-vdW-DF2": [-0.25, 0.05, 11.5, 11.6, 11.6], "r²SCAN+rVV10": [-0.18, 0.07, 11.3, 11.4, 11.5], "optB88-vdW": [-0.24, 0.05, 11.4, 11.5, 11.6], "RPBE": [-0.47, 0.07, 11.2, 11.3, 11.4], "bonds_at_the_saddle": "Rh–P 3.25 Å", "log10_prefactor": 12.0}, {"step": "RhCl(PF3)* → RhCl* + PF3*", "rev-vdW-DF2": [-0.11, 0.12, 11.2, 11.4, 11.5], "r²SCAN+rVV10": [-0.1, 0.0, 12.4, 12.4, 12.4], "optB88-vdW": [-0.12, 0.14, 11.0, 11.2, 11.4], "RPBE": [-0.28, 0.34, 8.9, 9.5, 9.9], "bonds_at_the_saddle": "Rh–F 2.54 Å", "log10_prefactor": 12.5}, {"step": "PF3* → PF3(g)", "times": "2", "rev-vdW-DF2": [1.85, 1.85, -2.3, 0.9, 3.2], "r²SCAN+rVV10": [2.31, 2.31, -7.2, -3.1, -0.3], "optB88-vdW": [1.85, 1.85, -2.3, 0.9, 3.1], "RPBE": [1.27, 1.27, 3.9, 6.1, 7.5], "log10_prefactor": 17.2}, {"step": "RhCl* → Rh* + Cl*", "rev-vdW-DF2": [-0.23, 0.17, 10.5, 10.8, 11.0], "r²SCAN+rVV10": [-0.38, 0.08, 11.5, 11.7, 11.7], "optB88-vdW": [-0.2, 0.17, 10.5, 10.8, 11.0], "RPBE": [0.12, 0.41, 8.0, 8.7, 9.3], "bonds_at_the_saddle": "Rh–Cl 2.54 Å", "log10_prefactor": 12.3}, {"step": "Cl* + Si* → SiCl*", "times": "1/2", "rev-vdW-DF2": [0.25, 1.01, 2.1, 4.0, 5.3], "r²SCAN+rVV10": [0.38, 1.19, 0.2, 2.4, 4.0], "optB88-vdW": [0.2, 0.96, 2.7, 4.5, 5.7], "RPBE": [-0.19, 0.8, 4.4, 5.8, 6.9], "bonds_at_the_saddle": "Si–Cl 2.67 Å", "log10_prefactor": 12.9}, {"step": "SiCl* + Cl* → SiCl2*", "times": "1/2", "rev-vdW-DF2": [1.33, 1.52, -3.6, -0.8, 1.2], "r²SCAN+rVV10": [1.54, 1.7, -5.4, -2.3, -0.1], "optB88-vdW": [1.25, 1.48, -3.1, -0.4, 1.5], "RPBE": [1.23, 1.47, -3.0, -0.2, 1.7], "bonds_at_the_saddle": "Si–Cl 2.31 Å", "log10_prefactor": 12.6}, {"step": "SiCl2* → SiCl2(g)", "times": "1/2", "rev-vdW-DF2": [3.6, 3.6, -20.5, -14.0, -9.5], "r²SCAN+rVV10": [4.21, 4.21, -27.0, -19.4, -14.1], "optB88-vdW": [3.52, 3.52, -19.6, -13.3, -8.9], "RPBE": [2.64, 2.64, -10.3, -5.6, -2.3], "log10_prefactor": 17.6}, {"step": "Rh* → Rh(s)", "reaction_energy_eV": {"rev-vdW-DF2": -0.83, "r²SCAN+rVV10": -0.84, "optB88-vdW": -0.76, "RPBE": -0.67}}]}, {"dose": "SiH4", "sum": "1/2 SiH4(g) → H2(g) + 1/2 Si*", "steps": [{"step": "SiH4(g) → SiH* + 3 H*", "times": "1/2", "note": "No minimum was found for SiH4*, whose pieces stand for it.", "rev-vdW-DF2": [-4.11, 0.0, 5.2, 5.1, 5.1], "r²SCAN+rVV10": [-4.72, 0.0, 5.2, 5.1, 5.1], "optB88-vdW": [-3.85, 0.0, 5.2, 5.1, 5.1], "RPBE": [-3.22, 0.0, 5.2, 5.1, 5.1]}, {"step": "SiH* → Si* + H*", "times": "1/2", "rev-vdW-DF2": [-0.24, 0.55, 7.6, 8.5, 9.2], "r²SCAN+rVV10": [-0.27, 0.56, 7.4, 8.4, 9.1], "optB88-vdW": [-0.19, 0.57, 7.3, 8.3, 9.1], "RPBE": [-0.12, 0.6, 7.0, 8.1, 8.9], "bonds_at_the_saddle": "Si–H 1.56 Å", "log10_prefactor": 13.4}, {"step": "2 H* → H2*, with no saddle by assumption", "note": "Many starts of H2* fell apart as they relaxed on the learned potential PET-MAD, so the simulation lets it split and rejoin with no saddle, beside any path that has one. DFT didn't test that.", "reaction_energy_eV": {"rev-vdW-DF2": 0.99, "r²SCAN+rVV10": 1.2, "optB88-vdW": 0.89, "RPBE": 0.8}}, {"step": "H2* → H2(g)", "rev-vdW-DF2": [0.05, 0.05, 11.3, 11.2, 11.2], "r²SCAN+rVV10": [0.08, 0.08, 11.0, 11.0, 11.0], "optB88-vdW": [0.07, 0.07, 11.1, 11.1, 11.1], "RPBE": [-0.05, 0.0, 12.4, 12.1, 11.9], "log10_prefactor": 11.7}]}]}, "competing_reactions": {"fastest_steps_of_each_reactant_and_ligand": {"RhCl(PF3)2*": [{"step": "RhCl(PF3)2* → Rh(PF3)2* + Cl*, with no saddle by assumption", "note": "Many starts of RhCl(PF3)2* fell apart as they relaxed on the learned potential PET-MAD, so the simulation lets it split and rejoin with no saddle, beside any path that has one. DFT didn't test that.", "reaction_energy_eV": {"rev-vdW-DF2": -0.36, "r²SCAN+rVV10": -0.57, "optB88-vdW": -0.26, "RPBE": 0.02}}, {"step": "RhCl(PF3)2* → RhCl(PF3)* + PF3*", "values": "as above"}, {"step": "RhCl(PF3)2* → Rh(PF3)2* + Cl*", "rev-vdW-DF2": [-0.36, 0.21, 9.9, 10.2, 10.5], "r²SCAN+rVV10": [-0.57, 0.23, 9.7, 10.1, 10.4], "optB88-vdW": [-0.26, 0.22, 9.7, 10.1, 10.4], "RPBE": [0.02, 0.21, 9.9, 10.3, 10.5], "bonds_at_the_saddle": "Rh–Cl 3.23 Å", "log10_prefactor": 12.1}, {"step": "RhCl(PF3)2* → RhCl(PF3)2(g)", "rev-vdW-DF2": [3.95, 3.95, -24.0, -16.8, -11.8], "r²SCAN+rVV10": [4.56, 4.56, -30.5, -22.2, -16.4], "optB88-vdW": [4.0, 4.0, -24.5, -17.3, -12.2], "RPBE": [2.1, 2.1, -4.3, -0.6, 2.0], "log10_prefactor": 17.9}], "PF3*": [{"step": "PF3* → PF2* + F*", "rev-vdW-DF2": [0.05, 0.91, 3.4, 5.0, 6.2], "r²SCAN+rVV10": [-0.06, 0.97, 2.8, 4.5, 5.8], "optB88-vdW": [0.11, 0.93, 3.2, 4.9, 6.1], "RPBE": [0.24, 1.09, 1.5, 3.4, 4.8], "bonds_at_the_saddle": "F–P 2.28 Å", "log10_prefactor": 13.1}, {"step": "PF3* → PF3(g)", "values": "as above"}]}, "the_precursor_alone": {"about": "One dose and purge of the precursor on the clean face at 400 °C, in rev-vdW-DF2's simulation.", "gases_given_off_less_taken_up_per_nm2": {"PF3(g)": 17, "[RhCl(PF3)2]2(g)": -2.9, "RhCl(PF3)2(g)": -2.8, "Cl2(g)": 0.82}, "left_on_each_nm2": {"Cl*": 6.9}, "doubt": "For its gases to leave at 400 °C, the model's crowding has to weaken their binding: Cl2's by at least 2.6 eV. On a real face they may stay, or react in another way.", "one_of_its_routes": "[RhCl(PF3)2]2(g) → 2 Rh(s) + 4 PF3(g) + 2 Cl*", "steps": [{"step": "[RhCl(PF3)2]2(g) → 2 RhCl(PF3)2*", "values": "as above"}, {"step": "RhCl(PF3)2* → RhCl(PF3)* + PF3*", "times": "2", "values": "as above"}, {"step": "RhCl(PF3)* → RhCl* + PF3*", "times": "2", "values": "as above"}, {"step": "PF3* → PF3(g)", "times": "4", "values": "as above"}, {"step": "RhCl* → Rh* + Cl*", "times": "2", "values": "as above"}, {"step": "Rh* → Rh(s)", "times": "2", "values": "as above"}]}, "by_thermodynamics": {"about": "Each reactant's most favourable overall reaction by itself or with the film, whatever its rate, among the calculated solids and this network's gases, by rev-vdW-DF2's free energy at 300 °C.", "[RhCl(PF3)2]2": {"reaction": "[RhCl(PF3)2]2(g) → 2 Rh(s) + 4 PF3(g) + Cl2(g)", "electronic energy, and free energy at 200, 300 and 400 °C with each gas at 1 bar, in eV": {"rev-vdW-DF2": [3.83, 0.48, -0.14, -0.76], "r²SCAN+rVV10": [5.17, 1.83, 1.2, 0.59], "optB88-vdW": [3.93, 0.59, -0.03, -0.65], "RPBE": [3.63, 0.29, -0.34, -0.95]}, "agreement": "The functionals disagree on the sign at 300 °C, where they differ by up to 1.54 eV, or 360% of its mean size."}, "SiH4": {"reaction": "2 Rh(s) + SiH4(g) → Rh2Si(s) + 2 H2(g)", "electronic energy, and free energy at 200, 300 and 400 °C with each gas at 1 bar, in eV": {"rev-vdW-DF2": [-2.31, -2.84, -2.94, -3.04], "r²SCAN+rVV10": [-2.44, -2.97, -3.07, -3.17], "optB88-vdW": [-2.1, -2.63, -2.73, -2.83], "RPBE": [-2.12, -2.65, -2.75, -2.85]}, "agreement": "The functionals agree on the sign at 300 °C, where they differ by up to 0.34 eV, or 12% of its mean size."}}, "decomposition_in_the_gas": {"method": "Single points in Gaussian bases in our DFT code, on PBE0-D3(BJ) structures, for the single steps that a search with the learned potential OrbMol-v2 found likeliest. Saddles have transition-state theory's rates, and bonds that break without one a ceiling, from rejoining at every collision. The rates are for 10 Pa of the vapour in 100 Pa of N2, and are forward ones alone, so less is lost where the products rejoin. Surfaces, chains and routes of several steps aren't counted, and can be far faster. Against 5 measured rates of silanes' and aluminium alkyls' eliminations at high pressure, the rates were off by a mean factor of 18.1 in ωB97M-V, 19.8 in PBE0-D3(BJ) and 86.0 in r²SCAN-D4. As free-energy barriers, in ωB97M-V, 8 differences between them of over 0.2 eV (0.68 on average) were 29% off, and 100% had the right sign. So ωB97M-V missed our pass mark (tenfold, with differences under 50% off and 85% right in sign). No transition metal's rate was checked, nor the slowing at low pressure. These rates aren't in the simulation.", "[RhCl(PF3)2]2": {"fastest_at_400_°C": "Rh2Cl2(PF3)4 → Rh2Cl2(PF3)3 + PF3", "log10 of a ceiling on the calculated channels' forward rate per second at 200, 300 and 400 °C": {"ωB97M-V": [-3.0, 1.0, 3.8], "PBE0-D3(BJ)": [-5.1, -0.7, 2.4], "r²SCAN-D4": [-7.0, -2.3, 1.1], "ωB97M(2)": [-5.8, -1.3, 1.9]}, "notes_on_the_results": {"doubts": ["The splitting of Rh2Cl2(PF3)4 isn't counted as decomposition. In ωB97M-V, under 0.1% of the formula units in 10 Pa are single RhCl(PF3)2 at 100 °C, and 0.626% at 400 °C. The total lacks their reactions with each other, and the oligomers' own channels, but for a neutral ligand's loss."]}}, "SiH4": {"fastest_at_400_°C": "SiH4 → SiH2 + H2", "doubts": ["This molecule is one of the check's. At 837 °C and high pressure, ωB97M-V's rate for single molecules is 7.4 times too slow."], "log10 of the calculated channels' forward rate per second at 200, 300 and 400 °C": {"ωB97M-V": [-13.9, -9.4, -6.3], "PBE0-D3(BJ)": [-14.8, -10.2, -6.9], "r²SCAN-D4": [-15.2, -10.5, -7.2], "ωB97M(2)": [-14.9, -10.2, -7.0], "CCSD(T)": [-14.4, -9.8, -6.7]}}}}, "simulated_growth": {"about": "Simulated every 25 °C. Growth is the metal's atoms a nm² in the last cycle, and counts from 0.15. It's unlimited, as in chemical vapour deposition, if it's over 30 or if a dose of the precursor by itself still deposits over a quarter as much after 200 to 1,900 s of it, on the shared steps, which lack any traps or routes that this cycle's add. That deposit may then still be changing, by tenfold or more. What one reactant deposits otherwise is named at about that share, and etching is a net loss of the metal. Such rates assume an endless supply of gas. Self-limited growth needn't be saturated, since the cycle may clear the residues that stop a reactant by itself. A window is where growth is self-limited, the metal's share of the deposit is within 9 at.% of the film's, the precursor doesn't go on depositing with its residues, and no foreign solid is named. One is named only if it's favoured at the end of every dose (in unlimited growth, of the precursor's), among the elements and the incomplete set of compounds, nearly all binary, that were calculated. The face also has to hold over one atom a nm² of each of its foreign elements, even if only in whole ligands, so a solid may be favoured within a window too. Of several, the one that gains most for each of its atoms is named, though another may be more stable. All four functionals put every checked deposition from a halide, a carbonyl or RuO4 too far uphill, by about half of its enthalpy's mean size, so a lack of growth, or etching, may be false even where they agree.", "doubt": "At 75 to 200 °C in rev-vdW-DF2; 50 to 250 °C in r²SCAN+rVV10; 50 to 225 °C in optB88-vdW; 100 to 350 °C in RPBE growth counts as unlimited only because it's over 30 atoms a nm². It may be saturated, since one layer of Si or B can reduce about 70. Growth counts as self-limited at 225 to 400 °C in rev-vdW-DF2; 275 to 500 °C in r²SCAN+rVV10; 250 to 400 °C in optB88-vdW, though it's unlimited at a lower temperature. Only thresholds tell the two apart, so it may still rise in step with the dose.", "rev-vdW-DF2": {"outcomes": {"50 °C": "self-limited growth, with solid RhSi favoured", "75 to 125 °C": "unlimited growth, with solid RhSi favoured", "150 to 200 °C": "unlimited growth, with solid Rh2Si favoured", "225 to 400 °C": "self-limited growth, with solid Rh2Si favoured", "425 to 650 °C": "unlimited growth, with solid Rh2P favoured"}, "°C": [100, 150, 200, 250, 300, 350, 400], "Rh in a cycle": [31, 32, 30, 29, 28, 29, 30], "Rh from the precursor alone": [0, 0, 0, 0, 0.012, 0.27, 1.6]}, "r²SCAN+rVV10": {"outcomes": {"50 to 75 °C": "unlimited growth, with solid Rh2Si favoured", "200 °C": "unlimited growth, with solid Rh5Si3 favoured", "225 to 250 °C": "unlimited growth, with solid Rh2Si favoured", "275 to 500 °C": "self-limited growth, with solid Rh2Si favoured", "525 to 650 °C": "unlimited growth, with solid Rh2P favoured"}, "°C": [100, 150, 200, 250, 300, 350, 400], "Rh in a cycle": [33, 30, 32, 31, 28, 28, 28], "Rh from the precursor alone": [0, 0, 0, 0, 0, 0, 0.098], "still_changing_in_the_last_cycle": "625 to 650 °C"}, "optB88-vdW": {"outcomes": {"50 to 125 °C": "unlimited growth, with solid RhSi favoured", "150 °C": "unlimited growth, with solid Rh5Si3 favoured", "175 to 225 °C": "unlimited growth, with solid Rh2Si favoured", "250 to 325 °C": "self-limited growth, with solid Rh2Si favoured", "350 to 400 °C": "self-limited growth", "425 to 650 °C": "unlimited growth, with solid Rh2P favoured"}, "°C": [100, 150, 200, 250, 300, 350, 400], "Rh in a cycle": [32, 32, 31, 30, 29, 30, 30], "Rh from the precursor alone": [0, 0, 0, 0, 0.015, 0.14, 1.4]}, "RPBE": {"outcomes": {"50 to 75 °C": "no growth of Rh, with solid Si favoured", "100 to 125 °C": "unlimited growth, with solid RhSi favoured", "150 °C": "unlimited growth, with solid Rh5Si3 favoured", "175 to 225 °C": "unlimited growth, with solid Rh2Si favoured", "250 to 650 °C": "unlimited growth"}, "°C": [100, 150, 200, 250, 300, 350, 400], "Rh in a cycle": [33, 33, 34, 35, 35, 36, 40], "Rh from the precursor alone": [0, 0, 0, 0.009, 0.11, 0.98, 6.2], "still_changing_in_the_last_cycle": "625 to 650 °C", "at_75_°C_where_the_cycles_give_no_growth": {"left_on_each_nm2": {"Si*": 18, "Cl*": 6.8}, "most_limiting_step": "Cl* + Si* → SiCl*, in the dose and purge of [RhCl(PF3)2]2. Its barrier on the bare face is 0.80 eV. Made ten times faster both ways, it raises the growth a few cycles later from 0.11 to 32, the most of 10 tried that pile up no residue. Over the last 20 of 200 more cycles the mean growth is 32 with that haste, and 0.11 without."}}, "rev-vdW-DF2, if every adsorbate crowds every other": {"50 to 650 °C": "no growth of Rh, with solid RhSi favoured"}, "rev-vdW-DF2, if a metal atom can join or leave the film with one halogen, as at a kink": {"50 °C": "self-limited growth, with solid RhSi favoured", "75 to 125 °C": "unlimited growth, with solid RhSi favoured", "150 to 200 °C": "unlimited growth, with solid Rh2Si favoured", "225 to 400 °C": "self-limited growth, with solid Rh2Si favoured", "425 to 650 °C": "unlimited growth, with solid Rh2P favoured"}}, "one_simulated_cycle": {"about": "Cycle 100 of rev-vdW-DF2's simulation at 300 °C, on each nm². Only the largest amounts are given.", "doses": [{"dose": "[RhCl(PF3)2]2", "gases_given_off_less_taken_up": {"PF3(g)": 57, "[RhCl(PF3)2]2(g)": -13, "SiCl2(g)": 9.5, "RhCl(PF3)2(g)": -2.9}, "left_after_its_purge": {"SiCl*": 8.4, "P*": 5.7, "Cl*": 0.93}}, {"dose": "SiH4", "gases_given_off_less_taken_up": {"H2(g)": 24, "SiH4(g)": -14, "SiHCl3(g)": 2.6, "SiH3Cl(g)": 1.2, "SiH2Cl2(g)": 0.11, "HCl(g)": 0.08}, "left_after_its_purge": {"Si*": 18, "P*": 5.8}}]}, "simulated_window_up_to_400_°C": {"rev-vdW-DF2": "none", "r²SCAN+rVV10": "none", "optB88-vdW": "350 to 400 °C", "RPBE": "none", "agreement": "The functionals disagree on whether there is one.", "rev-vdW-DF2, if every adsorbate crowds every other": "none", "rev-vdW-DF2, if a metal atom can join or leave the film with one halogen, as at a kink": "none", "self-limited growth, without the window's other conditions": {"rev-vdW-DF2": "50 and 225 to 400 °C", "r²SCAN+rVV10": "275 to 400 °C", "optB88-vdW": "250 to 400 °C", "RPBE": "none"}}}